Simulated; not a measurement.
{"formula": "Na2SrV3O9", "space_group": "P2_1/c", "property": "Bader charges", "method": {"name": "r²SCAN+U (U = 1 eV on V), with Bader's analysis of the density", "program": "our DFT code", "known_error": "In our tests on over 100 crystals, our DFT code's and VASP's mean charges of an element differed by 0.01 e in the median, and by about 0.3 e at most, in perchlorates, where our DFT code's match a calculation with all the electrons."}, "notes": ["Sites are numbered by element in the order of the structure's list, and are given only where an element's atoms differ by 0.05 e or more.", "A Bader charge is not an oxidation state: in a salt it's usually smaller, and in an alloy it also counts how the atoms share the space.", "Our own script averages the atoms' charges, and gives any maximum of the density on a bond between two like atoms of a non-metal or metalloid to those atoms.", "The remaining notes are on the crystal's structure and ground state.", "r²SCAN+U can choose the wrong magnetic order, or give one to a crystal that really has none.", "A U can give moments to a compound with one d electron that really has none, as it does the metal SrVO₃, and VO₂, whose ions really pair."], "values": {"mean_charges_e": {"Na": 0.9, "Sr": 1.65, "V": 2.23, "O": -1.13}, "charges_of_unlike_sites_e": {"V1": 2.26, "V2": 2.26, "V3": 2.16, "O1": -1.21, "O2": -1.2, "O3": -1.08, "O4": -1.1, "O5": -1.09, "O6": -1.08, "O7": -0.99, "O8": -1.19, "O9": -1.18}, "mean_basin_volumes_Å3": {"Na": 9.1, "Sr": 15.7, "V": 7.5, "O": 16.1}}, "structure": {"cell": {"a": 5.406, "b": 14.864, "c": 10.11, "beta": 97.79}, "sites": [["Na", "4e", 0.2358, 0.2081, 0.03], ["Na", "4e", 0.2486, 0.5659, 0.478], ["Sr", "4e", 0.2592, 0.6138, 0.0295], ["V", "4e", 0.2078, 0.0488, 0.2948], ["V", "4e", 0.2117, 0.7378, 0.7542], ["V", "4e", 0.294, 0.0993, 0.7169], ["O", "4e", 0.0327, 0.0148, 0.6467], ["O", "4e", 0.0368, 0.1918, 0.6718], ["O", "4e", 0.1747, 0.0609, 0.1296], ["O", "4e", 0.188, 0.7174, 0.59], ["O", "4e", 0.2488, 0.1428, 0.3875], ["O", "4e", 0.2471, 0.6515, 0.2765], ["O", "4e", 0.3472, 0.089, 0.8781], ["O", "4e", 0.4784, 0.5138, 0.8503], ["O", "4e", 0.4805, 0.6883, 0.8407]], "relaxed_in": "r²SCAN+U (U = 1 eV on V)", "starting_structure": "a measured one from the Crystallography Open Database"}, "ground_state": {"method": "r²SCAN+U", "program": "our DFT code", "energy_above_hull_meV_per_atom": 0, "magnetic_order": "antiferromagnetic"}, "run_times": {"this_property": ["Our DFT code, r²SCAN+U single point with Bader charges (120 atoms, 28 k-points, spin-polarised): 4.5 min on 32 vCPUs (AMD EPYC)."]}}